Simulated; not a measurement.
{"formula": "Ni5Si", "space_group": "Cmmm", "property": "relaxed structure and formation energy", "method": {"name": "r²SCAN", "program": "dft", "known_error": "On magnetic metals in our tests, it missed measured formation enthalpies by 0.08 eV per atom and volumes by 2% on average. Its competing phases and elements may have used one too. Put on one zero, their energies agreed within 0.13 meV per atom in nine of ten, but about one magnetic run in fifty ended in another state."}, "notes": ["A learned potential took the relaxation's first steps, and DFT finished it. No distortion of lower symmetry was looked for, except any that an order of spins or orbitals brings, so the crystal may be unstable against one.", "The hull is built from a list of measured and predicted phases of these elements, in the same method. Most of those were relaxed by a learned potential and then loosely by DFT, which in a few left the potential's cell as it was.", "In our tests the cohesive energies of 22 transition metals missed by 0.4 eV per atom on average, and a compound carries its elements' errors in proportion.", "The states at the Fermi level are averaged over about 0.1 eV.", "A label such as Ni1 counts that element's sites, in the structure's order.", "The formation energy is relative to ferromagnetic fcc Ni and diamond Si.", "Our list of phases has no other structure of this formula, so none was compared."], "caution": "Some of these results are doubtful; see the notes after them.", "values": {"formation_energy_eV_per_atom": -0.263, "energy_above_hull_meV_per_atom": 28, "cohesive_energy_eV_per_atom": 4.92, "band_gap_eV": 0.0, "states_at_fermi_level_per_eV_per_atom": 0.82, "unenhanced_sommerfeld_coefficient_mJ_per_K2_per_mol_of_atoms": 1.93, "density_g_per_cm3": 8.51, "volume_Å3_per_atom": 10.45, "magnetic_order": "ferromagnetic", "kind_of_order_is_decided_in_this_method": true, "net_moment_μB_per_formula_unit": 1.87, "dimensions_of_bonding": 3, "is_polar": false, "nearest_neighbours_Å": {"Ni–Ni": 2.42, "Ni–Si": 2.42}, "neighbours": {"Ni1": "8 Ni (4 at 2.42 and 4 at 2.44 Å) and 4 Si at 2.47 Å [cuboctahedron]", "Ni2": "2 Si at 2.43 Å and 10 Ni (2 at 2.44, 6 at 2.47 and 2 at 2.48 Å) [cuboctahedron]", "Ni3": "10 Ni at 2.42 to 2.50 Å and 2 Si at 2.42 Å [cuboctahedron]", "Si": "12 Ni (4 at 2.42, 4 at 2.43 and 4 at 2.47 Å) [cuboctahedron]"}, "shortest_distances_of_other_pairs_Å": {"Si–Si": 3.48}, "lowest_mixture_of_other_formulas": [{"formula": "Ni3Si", "space_group": "Pm-3m", "share_of_atoms": 0.667, "formation_energy_eV_per_atom": -0.437, "structure_is_from": "the Materials Project"}, {"formula": "Ni", "share_of_atoms": 0.333}], "energy_above_that_mixture_meV_per_atom": 28}, "structure": {"cell": {"a": 3.51, "b": 10.258, "c": 3.484}, "sites": [["Ni", "2a", 0, 0, 0], ["Ni", "4i", 0, 0.3347, 0], ["Ni", "4j", 0, 0.1631, 0.5], ["Si", "2c", 0.5, 0, 0.5]], "relaxed_in": "r²SCAN", "before_relaxation": {"source": "a calculated one from the Alexandria database", "space_group": "Cmmm", "cell": {"a": 3.558, "b": 10.318, "c": 3.527}, "sites": [["Ni", "2a", 0, 0, 0], ["Ni", "4i", 0, 0.335, 0], ["Ni", "4j", 0, 0.1634, 0.5], ["Si", "2c", 0.5, 0, 0.5]]}}, "notes_on_the_results": {"notes": ["The relaxed crystal is itself among the listed phases, one from Alexandria.", "DFT often gives a metal weak moments that the real one lacks, so this one's may not be real."]}, "run_times": {"relaxation_and_ground_state": ["The learned potential PET-OMat, first guess at the structure, which DFT may not use (6 atoms): 10 s on 4 vCPUs (AMD EPYC).", "r²SCAN single point, 29 runs: from 5 s (6 atoms, 160 k-points, spin-polarised) to 57 s (12 atoms, 768 k-points, spin-polarised) on 4 vCPUs, summing to 10 min.", "r²SCAN single point (12 atoms, 768 k-points, spin-polarised): 4 s on one H100 GPU.", "r²SCAN relaxation (6 atoms, 576 k-points, spin-polarised, 6 steps): 18 s on 4 vCPUs (AMD EPYC 9R45).", "r²SCAN relaxation (12 atoms, 768 k-points, spin-polarised, 5 steps): 4 s on one H100 GPU.", "r²SCAN single point, 5 runs (6 atoms, 480 k-points, spin-polarised, light settings): 20 to 55 s each on 4 vCPUs, summing to 3.6 min.", "r²SCAN single point with band energies (6 atoms, 1,536 k-points, bands at 532 k-points, spin-polarised): 58 s on 4 vCPUs (Intel Xeon 6975P-C).", "Together these used 62 vCPU-minutes and 8 s of an H100."]}}